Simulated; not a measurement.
{"formula": "KCaP3O9", "space_group": "P-6c2", "property": "Seebeck coefficient against doping and temperature", "of": {"carriers": "electrons"}, "method": {"name": "Boltzmann equation at a constant relaxation time, on HSE06's bands with spin–orbit coupling, as our own script fitted them to its levels and r²SCAN's", "program": "The DFT code and BoltzTraP2 26.3.1", "known_error": "In our only tests with gaps over 1 eV in r²SCAN, on three oxides and TiCoSb, whose gaps reach 2.2 eV, it fell short of all 14 measured coefficients, typically by a third. Our checks add no k-points between the lines that a note describes, so a value can occasionally be off by several times what they show, above all where many bands cross near an edge, as in a supercell."}, "notes": ["Each mass is that of one parabolic band with as many electrons and the same conductivity or Seebeck coefficient.", "The values without an axis are for grains of all orientations side by side.", "While one sign of carrier conducts, the coefficient depends on how the relaxation time changes with energy, and not on its length. The second set of values has scattering in proportion to the density of states, which in doped crystals missed measurements by more, nearly always falling short, and sometimes had the wrong sign.", "The highest power factor is sought among the dopings of 10¹⁷ to 10²¹ per cm³ that give the coefficient the carriers' own sign, and leave the Fermi level within 0.5 eV of the gap.", "Doping only moves the Fermi level in the static crystal's bands, which is crude at 10²¹ per cm³. Phonon drag and polarons are left out, and whether the crystal can be so doped or so heated isn't calculated.", "The remaining notes are on the crystal's structure and ground state.", "The gap in r²SCAN is typically 20 to 30% too narrow, by our tests."], "structure": {"cell": {"a": 6.813, "c": 10.429}, "sites": [["K", "2a", 0, 0, 0], ["Ca", "2c", "1/3", "2/3", 0], ["P", "6k", 0.4352, 0.0641, 0.25], ["O", "6k", 0.4402, 0.3016, 0.25], ["O", "12l", 0.0541, 0.3845, 0.1275]], "relaxed_in": "r²SCAN", "starting_structure": "a measured one from the Crystallography Open Database"}, "values": {"net_doping_per_cm3": [1e+18, 1e+19, 1e+20, 1e+21], "seebeck_coefficient_microvolt_per_K": {"300 K": [-414, -223, -74, null], "600 K": [-505, -309, -132, null], "900 K": [-558, -361, -175, null]}, "seebeck_coefficient_with_scattering_by_density_of_states_microvolt_per_K": {"300 K": [-368, -181, null, null], "600 K": [-458, -264, -96, null], "900 K": [-510, -314, -133, null]}, "seebeck_coefficient_by_axis_microvolt_per_K": {"a": {"300 K": [-414, -223, -74, null], "600 K": [-505, -309, -132, null], "900 K": [-558, -361, -175, null]}, "c": {"300 K": [null, null, null, null], "600 K": [-504, -308, -132, null], "900 K": [-558, -361, -175, null]}}, "conductivity_over_relaxation_time_1e18_per_ohm_m_s": {"300 K": [0.051, 0.51, 5.0, null], "600 K": [0.05, 0.5, 4.9, null], "900 K": [0.049, 0.49, 4.9, null]}, "conductivity_over_relaxation_time_by_axis_1e18_per_ohm_m_s": {"a": {"300 K": [0.053, 0.53, 5.2, null], "600 K": [0.052, 0.52, 5.1, null], "900 K": [0.051, 0.51, 5.0, null]}, "c": {"300 K": [null, null, 4.7, null], "600 K": [0.047, 0.47, 4.6, null], "900 K": [0.046, 0.46, 4.5, null]}}, "fermi_level_above_the_conduction_band_bottom_eV": {"300 K": [-0.06, 0.01, 0.14, null], "600 K": [-0.17, -0.05, 0.12, null], "900 K": [-0.31, -0.12, 0.1, null]}, "conductivity_mass_in_electron_masses": {"300 K": [0.55, 0.55, 0.56, null], "600 K": [0.56, 0.56, 0.57, null], "900 K": [0.57, 0.57, 0.58, null]}, "seebeck_mass_in_electron_masses": {"300 K": [0.54, 0.54, 0.55, null], "600 K": [0.55, 0.55, 0.55, null], "900 K": [0.55, 0.55, 0.55, null]}, "highest_power_factor_over_relaxation_time_1e10_W_per_m_K2_s": {"300 K": 3.1, "600 K": null, "900 K": 15}, "doping_at_that_power_factor_per_cm3": {"300 K": 4e+19, "600 K": null, "900 K": 2e+20}, "seebeck_coefficient_at_that_power_factor_microvolt_per_K": {"300 K": -131, "600 K": null, "900 K": -132}, "gap_of_these_bands_eV": 7.03}, "ground_state": {"method": "r²SCAN", "program": "dft", "energy_above_hull_meV_per_atom": 1, "magnetic_order": "none"}, "notes_on_the_results": {"notes": ["The bands are r²SCAN's, corrected by a fit to HSE06's own levels at 36 k-points. Near the edges the fit misses a point that is left out of it by about 1 meV, on average.", "The bands have a gap of 7.03 eV, against a gap of 5.86 eV in r²SCAN with spin–orbit coupling.", "Within 0.3 eV of their bottom, the conduction bands have minima at Γ (one valley).", "The sums count the calculated bands' states within 1.2 eV of the band edges, with BoltzTraP2's limit on the Fermi function's argument (fd._FD_XMAX) set to 60. For the second set, our script finds the mean squared velocity at each energy in bins of 0.005 meV, on up to eight randomly shifted k-meshes.", "BoltzTraP2 interpolated the bands from 171 k-points that symmetry leaves distinct, and misses further points near the edges by about 1 meV. The crystal's lattice planes lie up to 10.4 Å apart, so each k-point near a band edge was put on a line of 16 across the zone, at right angles to those planes. As a check, the sums were repeated with lines of half as many, and with a Fourier series that is smoother from one line to the next, each time with other random shifts. That changes the given tables of Seebeck coefficients and conductivities by 4% or less, with a coefficient's size taken as at least 86 μV/K and at most 500. Any that it changes by over 5%, or doesn't give, is null, as is an axis's coefficient wherever its conductivity is. So is any mass or power factor that rests on one, or itself changes by over 10%, or whose best doping isn't settled.", "A Seebeck coefficient is also null where the Fermi level would lie over 0.5 eV beyond the gap, which wasn't calculated."]}, "run_times": {"this_property": ["r²SCAN+SOC single point with band energies, 3 runs (28 atoms, 48 k-points): from 21 s (bands at 6 k-points) to 2.9 min (bands at 76 k-points) on 16 vCPUs, summing to 3.9 min.", "Gaussian-process model of a hybrid's correction to the bands, 3 runs: 1 to 2 s each on 4 vCPUs (Intel Xeon), summing to 4 s.", "HSE06+SOC single point with band energies, 5 runs (28 atoms, 18 k-points, bands at 6 k-points, light settings): 2.4 to 3.5 min each on 32 vCPUs, summing to 15 min.", "r²SCAN+SOC single point with band energies, 2 runs (28 atoms, 48 k-points, bands at 60 k-points): 3.4 to 3.9 min each on 16 vCPUs (Intel Xeon).", "BoltzTraP2, band interpolation and Boltzmann transport, 3 runs (28 atoms, 24 bands): from 31 s (95 irreducible k-points) to 35 s (171 irreducible k-points) on 4 vCPUs (AMD EPYC), summing to 1.7 min.", "BoltzTraP2, band interpolation and search for valleys (28 atoms, 24 bands, 57 irreducible k-points): 4 s on 4 vCPUs (AMD EPYC).", "Together these used 11 vCPU-hours."]}}